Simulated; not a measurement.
{"series": "CH₃OH splitting across the bonds of amorphous SiOCN with 11% H", "what_changes": "the bond", "about": "These values are gathered from the members' own records, and the series may have further members that aren't given here. A pair of members is compared in the methods that have both. The methods disagree on it if two put it in opposite orders, each by more than any stated margin, and it's otherwise too close to tell if one is within that margin. Signs are counted likewise. A percentage is null where the mean size is within the margin. Agreement between methods doesn't show that they're right.", "quantities": [{"quantity": "the lowest top over the free gas, in eV", "methods_and_checks": ["Plane-wave PAW DFT in VASP 6.6.1, at Γ, in periodic amorphous cells with no surface, which a learned potential quenched or annealed and DFT relaxed. The learned potential PET-MAD searched the bonds, and r²SCAN+rVV10 repeated a few. The other methods are single points at its structures. A molecule H–Y splits across a bond M–X, to give M–Y and X–H. It reacts, with no second one to help it, and energies have no zero-point term. A top is a path's highest saddle, and its barrier counts from the lowest minimum found before it, inside the film. A lowest value is among the few bonds that DFT repeated, and a typical one is a mean over about three near the potential's median. Energies over the free gas include the strain of making room in a cell of fixed volume, which a surface would spare, and which can outweigh the bonds' own energies in a dense film or for a large molecule. At a metal, Y usually ends among several cations, of which M is only one and needn't be the nearest, so a film's different bonds can give much the same products. In a silicate X may have no second Si, so that the reaction there cuts no bridge between two Si. These reactions missed our thin check against measurements: the lowest energies of reaction were about 1.1 eV (530%) too low, the measured ones lay between our lowest and typical ones, and one of three orders was wrong. In small molecules all four functionals put such tops about 0.2 eV (15%) under CCSD(T)'s, so their agreement doesn't bound the error. A typical value is also unsure by about 0.2 eV (11 to 27%), from the choice of bonds. In films with a metal, a harder search moved values by up to 0.4 eV (about half their size), and a large molecule's typical ones by far more."], "members": [{"member": "Si–C", "r²SCAN+rVV10": 0.37, "r²SCAN": 0.78, "rev-vdW-DF2": 0.69, "PBE0-D3(BJ)": 0.4}, {"member": "Si–N", "note": "M and X stay bonded.", "r²SCAN+rVV10": 0.04, "r²SCAN": 0.41, "rev-vdW-DF2": 0.05, "PBE0-D3(BJ)": 0.12}, {"member": "Si–O", "r²SCAN+rVV10": 0.0, "r²SCAN": 0.39, "rev-vdW-DF2": 0.01, "PBE0-D3(BJ)": 0.14}], "agreement": {"margin": 0.1, "all methods": {"on_each_member's_sign": {"agree": 1, "disagree": 0, "too_close_to_tell": 2}, "on_each_pair's_order": {"agree": 2, "disagree": 0, "too_close_to_tell": 1}}, "r²SCAN against r²SCAN+rVV10": {"on_each_member's_sign": {"agree": 1, "disagree": 0, "too_close_to_tell": 2}, "on_each_pair's_order": {"agree": 2, "disagree": 0, "too_close_to_tell": 1}, "mean_difference": 0.39, "mean_absolute_difference_as_percent_of_the_mean_size": 285.4, "mean_absolute_difference_in_changes_between_members_as_percent_of_their_mean_size": 10.8}, "rev-vdW-DF2 against r²SCAN+rVV10": {"on_each_member's_sign": {"agree": 1, "disagree": 0, "too_close_to_tell": 2}, "on_each_pair's_order": {"agree": 2, "disagree": 0, "too_close_to_tell": 1}, "mean_difference": 0.113, "mean_absolute_difference_as_percent_of_the_mean_size": 82.9, "mean_absolute_difference_in_changes_between_members_as_percent_of_their_mean_size": 83.8}, "PBE0-D3(BJ) against r²SCAN+rVV10": {"on_each_member's_sign": {"agree": 1, "disagree": 0, "too_close_to_tell": 2}, "on_each_pair's_order": {"agree": 2, "disagree": 0, "too_close_to_tell": 1}, "mean_difference": 0.0833, "mean_absolute_difference_as_percent_of_the_mean_size": 61.0, "mean_absolute_difference_in_changes_between_members_as_percent_of_their_mean_size": 29.7}}}, {"quantity": "the barrier at the bond with the lowest top, in eV", "methods_and_checks": ["Plane-wave PAW DFT in VASP 6.6.1, at Γ, in periodic amorphous cells with no surface, which a learned potential quenched or annealed and DFT relaxed. The learned potential PET-MAD searched the bonds, and r²SCAN+rVV10 repeated a few. The other methods are single points at its structures. A molecule H–Y splits across a bond M–X, to give M–Y and X–H. It reacts, with no second one to help it, and energies have no zero-point term. A top is a path's highest saddle, and its barrier counts from the lowest minimum found before it, inside the film. A lowest value is among the few bonds that DFT repeated, and a typical one is a mean over about three near the potential's median. Energies over the free gas include the strain of making room in a cell of fixed volume, which a surface would spare, and which can outweigh the bonds' own energies in a dense film or for a large molecule. At a metal, Y usually ends among several cations, of which M is only one and needn't be the nearest, so a film's different bonds can give much the same products. In a silicate X may have no second Si, so that the reaction there cuts no bridge between two Si. These reactions missed our thin check against measurements: the lowest energies of reaction were about 1.1 eV (530%) too low, the measured ones lay between our lowest and typical ones, and one of three orders was wrong. In small molecules all four functionals put such tops about 0.2 eV (15%) under CCSD(T)'s, so their agreement doesn't bound the error. A typical value is also unsure by about 0.2 eV (11 to 27%), from the choice of bonds. In films with a metal, a harder search moved values by up to 0.4 eV (about half their size), and a large molecule's typical ones by far more."], "members": [{"member": "Si–C", "r²SCAN+rVV10": 0.11, "r²SCAN": 0.1, "rev-vdW-DF2": 0.18, "PBE0-D3(BJ)": 0.12}, {"member": "Si–N", "note": "M and X stay bonded.", "r²SCAN+rVV10": 1.03, "r²SCAN": 1.03, "rev-vdW-DF2": 0.97, "PBE0-D3(BJ)": 1.11}, {"member": "Si–O", "r²SCAN+rVV10": 0.81, "r²SCAN": 0.84, "rev-vdW-DF2": 0.81, "PBE0-D3(BJ)": 0.94}], "agreement": {"margin": 0.1, "all methods": {"on_each_member's_sign": {"agree": 2, "disagree": 0, "too_close_to_tell": 1}, "on_each_pair's_order": {"agree": 3, "disagree": 0}}, "r²SCAN against r²SCAN+rVV10": {"on_each_member's_sign": {"agree": 2, "disagree": 0, "too_close_to_tell": 1}, "on_each_pair's_order": {"agree": 3, "disagree": 0}, "mean_difference": 0.00667, "mean_absolute_difference_as_percent_of_the_mean_size": 2.1, "mean_absolute_difference_in_changes_between_members_as_percent_of_their_mean_size": 4.3}, "rev-vdW-DF2 against r²SCAN+rVV10": {"on_each_member's_sign": {"agree": 3, "disagree": 0}, "on_each_pair's_order": {"agree": 3, "disagree": 0}, "mean_difference": 0.00333, "mean_absolute_difference_as_percent_of_the_mean_size": 6.7, "mean_absolute_difference_in_changes_between_members_as_percent_of_their_mean_size": 14.1}, "PBE0-D3(BJ) against r²SCAN+rVV10": {"on_each_member's_sign": {"agree": 3, "disagree": 0}, "on_each_pair's_order": {"agree": 3, "disagree": 0}, "mean_difference": 0.0733, "mean_absolute_difference_as_percent_of_the_mean_size": 11.3, "mean_absolute_difference_in_changes_between_members_as_percent_of_their_mean_size": 13.0}}}, {"quantity": "the lowest energy of reaction, in eV", "methods_and_checks": ["Plane-wave PAW DFT in VASP 6.6.1, at Γ, in periodic amorphous cells with no surface, which a learned potential quenched or annealed and DFT relaxed. The learned potential PET-MAD searched the bonds, and r²SCAN+rVV10 repeated a few. The other methods are single points at its structures. A molecule H–Y splits across a bond M–X, to give M–Y and X–H. It reacts, with no second one to help it, and energies have no zero-point term. A top is a path's highest saddle, and its barrier counts from the lowest minimum found before it, inside the film. A lowest value is among the few bonds that DFT repeated, and a typical one is a mean over about three near the potential's median. Energies over the free gas include the strain of making room in a cell of fixed volume, which a surface would spare, and which can outweigh the bonds' own energies in a dense film or for a large molecule. At a metal, Y usually ends among several cations, of which M is only one and needn't be the nearest, so a film's different bonds can give much the same products. In a silicate X may have no second Si, so that the reaction there cuts no bridge between two Si. These reactions missed our thin check against measurements: the lowest energies of reaction were about 1.1 eV (530%) too low, the measured ones lay between our lowest and typical ones, and one of three orders was wrong. In small molecules all four functionals put such tops about 0.2 eV (15%) under CCSD(T)'s, so their agreement doesn't bound the error. A typical value is also unsure by about 0.2 eV (11 to 27%), from the choice of bonds. In films with a metal, a harder search moved values by up to 0.4 eV (about half their size), and a large molecule's typical ones by far more."], "members": [{"member": "Si–C", "r²SCAN+rVV10": -3.23, "r²SCAN": -2.86, "rev-vdW-DF2": -2.64, "PBE0-D3(BJ)": -3.3}, {"member": "Si–N", "r²SCAN+rVV10": -1.5, "r²SCAN": -1.11, "rev-vdW-DF2": -1.23, "PBE0-D3(BJ)": -1.39}, {"member": "Si–O", "r²SCAN+rVV10": -0.93, "r²SCAN": -0.54, "rev-vdW-DF2": -0.58, "PBE0-D3(BJ)": -0.98}], "agreement": {"margin": 0.1, "all methods": {"on_each_member's_sign": {"agree": 3, "disagree": 0}, "on_each_pair's_order": {"agree": 3, "disagree": 0}}, "r²SCAN against r²SCAN+rVV10": {"on_each_member's_sign": {"agree": 3, "disagree": 0}, "on_each_pair's_order": {"agree": 3, "disagree": 0}, "mean_difference": 0.383, "mean_absolute_difference_as_percent_of_the_mean_size": 20.3, "mean_absolute_difference_in_changes_between_members_as_percent_of_their_mean_size": 0.9}, "rev-vdW-DF2 against r²SCAN+rVV10": {"on_each_member's_sign": {"agree": 3, "disagree": 0}, "on_each_pair's_order": {"agree": 3, "disagree": 0}, "mean_difference": 0.403, "mean_absolute_difference_as_percent_of_the_mean_size": 21.4, "mean_absolute_difference_in_changes_between_members_as_percent_of_their_mean_size": 13.9}, "PBE0-D3(BJ) against r²SCAN+rVV10": {"on_each_member's_sign": {"agree": 3, "disagree": 0}, "on_each_pair's_order": {"agree": 3, "disagree": 0}, "mean_difference": -0.00333, "mean_absolute_difference_as_percent_of_the_mean_size": 4.1, "mean_absolute_difference_in_changes_between_members_as_percent_of_their_mean_size": 7.8}}}, {"quantity": "a typical top over the free gas, in eV", "methods_and_checks": ["Plane-wave PAW DFT in VASP 6.6.1, at Γ, in periodic amorphous cells with no surface, which a learned potential quenched or annealed and DFT relaxed. The learned potential PET-MAD searched the bonds, and r²SCAN+rVV10 repeated a few. The other methods are single points at its structures. A molecule H–Y splits across a bond M–X, to give M–Y and X–H. It reacts, with no second one to help it, and energies have no zero-point term. A top is a path's highest saddle, and its barrier counts from the lowest minimum found before it, inside the film. A lowest value is among the few bonds that DFT repeated, and a typical one is a mean over about three near the potential's median. Energies over the free gas include the strain of making room in a cell of fixed volume, which a surface would spare, and which can outweigh the bonds' own energies in a dense film or for a large molecule. At a metal, Y usually ends among several cations, of which M is only one and needn't be the nearest, so a film's different bonds can give much the same products. In a silicate X may have no second Si, so that the reaction there cuts no bridge between two Si. These reactions missed our thin check against measurements: the lowest energies of reaction were about 1.1 eV (530%) too low, the measured ones lay between our lowest and typical ones, and one of three orders was wrong. In small molecules all four functionals put such tops about 0.2 eV (15%) under CCSD(T)'s, so their agreement doesn't bound the error. A typical value is also unsure by about 0.2 eV (11 to 27%), from the choice of bonds. In films with a metal, a harder search moved values by up to 0.4 eV (about half their size), and a large molecule's typical ones by far more."], "members": [{"member": "Si–C", "note": "It's over 3 bonds.", "r²SCAN+rVV10": 2.24, "r²SCAN": 2.66, "rev-vdW-DF2": 2.28, "PBE0-D3(BJ)": 2.36}, {"member": "Si–N", "note": "It's over 3 bonds. M and X stay bonded at 2 of them. A doubt at one of them: The path's own end is only 0.16 eV under its top, so the way on to the products' lowest form may pass higher.", "r²SCAN+rVV10": 2.07, "r²SCAN": 2.49, "rev-vdW-DF2": 2.17, "PBE0-D3(BJ)": 2.08}, {"member": "Si–O", "note": "It's over 3 bonds. M and X stay bonded at 2 of them. A doubt at one of them: The path's own end is only 0.00 eV under its top, so the way on to the products' lowest form may pass higher.", "r²SCAN+rVV10": 2.18, "r²SCAN": 2.61, "rev-vdW-DF2": 2.2, "PBE0-D3(BJ)": 2.26}], "agreement": {"margin": 0.1, "all methods": {"on_each_member's_sign": {"agree": 3, "disagree": 0}, "on_each_pair's_order": {"agree": 1, "disagree": 0, "too_close_to_tell": 2}}, "r²SCAN against r²SCAN+rVV10": {"on_each_member's_sign": {"agree": 3, "disagree": 0}, "on_each_pair's_order": {"agree": 2, "disagree": 0, "too_close_to_tell": 1}, "mean_difference": 0.423, "mean_absolute_difference_as_percent_of_the_mean_size": 19.6, "mean_absolute_difference_in_changes_between_members_as_percent_of_their_mean_size": 5.9}, "rev-vdW-DF2 against r²SCAN+rVV10": {"on_each_member's_sign": {"agree": 3, "disagree": 0}, "on_each_pair's_order": {"agree": 1, "disagree": 0, "too_close_to_tell": 2}, "mean_difference": 0.0533, "mean_absolute_difference_as_percent_of_the_mean_size": 2.5, "mean_absolute_difference_in_changes_between_members_as_percent_of_their_mean_size": 47.1}, "PBE0-D3(BJ) against r²SCAN+rVV10": {"on_each_member's_sign": {"agree": 3, "disagree": 0}, "on_each_pair's_order": {"agree": 2, "disagree": 0, "too_close_to_tell": 1}, "mean_difference": 0.07, "mean_absolute_difference_as_percent_of_the_mean_size": 3.2, "mean_absolute_difference_in_changes_between_members_as_percent_of_their_mean_size": 64.7}}}, {"quantity": "a typical barrier, in eV", "methods_and_checks": ["Plane-wave PAW DFT in VASP 6.6.1, at Γ, in periodic amorphous cells with no surface, which a learned potential quenched or annealed and DFT relaxed. The learned potential PET-MAD searched the bonds, and r²SCAN+rVV10 repeated a few. The other methods are single points at its structures. A molecule H–Y splits across a bond M–X, to give M–Y and X–H. It reacts, with no second one to help it, and energies have no zero-point term. A top is a path's highest saddle, and its barrier counts from the lowest minimum found before it, inside the film. A lowest value is among the few bonds that DFT repeated, and a typical one is a mean over about three near the potential's median. Energies over the free gas include the strain of making room in a cell of fixed volume, which a surface would spare, and which can outweigh the bonds' own energies in a dense film or for a large molecule. At a metal, Y usually ends among several cations, of which M is only one and needn't be the nearest, so a film's different bonds can give much the same products. In a silicate X may have no second Si, so that the reaction there cuts no bridge between two Si. These reactions missed our thin check against measurements: the lowest energies of reaction were about 1.1 eV (530%) too low, the measured ones lay between our lowest and typical ones, and one of three orders was wrong. In small molecules all four functionals put such tops about 0.2 eV (15%) under CCSD(T)'s, so their agreement doesn't bound the error. A typical value is also unsure by about 0.2 eV (11 to 27%), from the choice of bonds. In films with a metal, a harder search moved values by up to 0.4 eV (about half their size), and a large molecule's typical ones by far more."], "members": [{"member": "Si–C", "note": "It's over 3 bonds.", "r²SCAN": 2.83, "rev-vdW-DF2": 2.77, "PBE0-D3(BJ)": 2.87}, {"member": "Si–N", "note": "It's over 3 bonds. M and X stay bonded at 2 of them. A doubt at one of them: The path's own end is only 0.16 eV under its top, so the way on to the products' lowest form may pass higher.", "r²SCAN+rVV10": 2.74, "r²SCAN": 2.77, "rev-vdW-DF2": 2.73, "PBE0-D3(BJ)": 2.71}, {"member": "Si–O", "note": "It's over 3 bonds. M and X stay bonded at 2 of them. A doubt at one of them: The path's own end is only 0.00 eV under its top, so the way on to the products' lowest form may pass higher.", "r²SCAN": 2.84, "rev-vdW-DF2": 2.72, "PBE0-D3(BJ)": 2.83}]}, {"quantity": "a typical energy of reaction, in eV", "methods_and_checks": ["Plane-wave PAW DFT in VASP 6.6.1, at Γ, in periodic amorphous cells with no surface, which a learned potential quenched or annealed and DFT relaxed. The learned potential PET-MAD searched the bonds, and r²SCAN+rVV10 repeated a few. The other methods are single points at its structures. A molecule H–Y splits across a bond M–X, to give M–Y and X–H. It reacts, with no second one to help it, and energies have no zero-point term. A top is a path's highest saddle, and its barrier counts from the lowest minimum found before it, inside the film. A lowest value is among the few bonds that DFT repeated, and a typical one is a mean over about three near the potential's median. Energies over the free gas include the strain of making room in a cell of fixed volume, which a surface would spare, and which can outweigh the bonds' own energies in a dense film or for a large molecule. At a metal, Y usually ends among several cations, of which M is only one and needn't be the nearest, so a film's different bonds can give much the same products. In a silicate X may have no second Si, so that the reaction there cuts no bridge between two Si. These reactions missed our thin check against measurements: the lowest energies of reaction were about 1.1 eV (530%) too low, the measured ones lay between our lowest and typical ones, and one of three orders was wrong. In small molecules all four functionals put such tops about 0.2 eV (15%) under CCSD(T)'s, so their agreement doesn't bound the error. A typical value is also unsure by about 0.2 eV (11 to 27%), from the choice of bonds. In films with a metal, a harder search moved values by up to 0.4 eV (about half their size), and a large molecule's typical ones by far more."], "members": [{"member": "Si–C", "note": "It's over 3 bonds.", "r²SCAN+rVV10": 0.74, "r²SCAN": 1.16, "rev-vdW-DF2": 0.94, "PBE0-D3(BJ)": 0.81}, {"member": "Si–N", "note": "It's over 3 bonds. M and X stay bonded at 2 of them.", "r²SCAN+rVV10": 1.16, "r²SCAN": 1.57, "rev-vdW-DF2": 1.28, "PBE0-D3(BJ)": 1.2}, {"member": "Si–O", "note": "It's over 3 bonds. M and X stay bonded at 2 of them.", "r²SCAN+rVV10": 1.42, "r²SCAN": 1.87, "rev-vdW-DF2": 1.51, "PBE0-D3(BJ)": 1.45}], "agreement": {"margin": 0.1, "all methods": {"on_each_member's_sign": {"agree": 3, "disagree": 0}, "on_each_pair's_order": {"agree": 3, "disagree": 0}}, "r²SCAN against r²SCAN+rVV10": {"on_each_member's_sign": {"agree": 3, "disagree": 0}, "on_each_pair's_order": {"agree": 3, "disagree": 0}, "mean_difference": 0.427, "mean_absolute_difference_as_percent_of_the_mean_size": 38.6, "mean_absolute_difference_in_changes_between_members_as_percent_of_their_mean_size": 5.9}, "rev-vdW-DF2 against r²SCAN+rVV10": {"on_each_member's_sign": {"agree": 3, "disagree": 0}, "on_each_pair's_order": {"agree": 3, "disagree": 0}, "mean_difference": 0.137, "mean_absolute_difference_as_percent_of_the_mean_size": 12.3, "mean_absolute_difference_in_changes_between_members_as_percent_of_their_mean_size": 16.2}, "PBE0-D3(BJ) against r²SCAN+rVV10": {"on_each_member's_sign": {"agree": 3, "disagree": 0}, "on_each_pair's_order": {"agree": 3, "disagree": 0}, "mean_difference": 0.0467, "mean_absolute_difference_as_percent_of_the_mean_size": 4.2, "mean_absolute_difference_in_changes_between_members_as_percent_of_their_mean_size": 5.9}}}]}